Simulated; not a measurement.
{"series": "Core levels of the products of the adsorption of oxidants on TiN(111), with a full layer of NH in the places of the next N", "what_changes": "the oxidant", "about": "These values are gathered from the members' own records, and the series may have further members that aren't given here. A pair of members is compared in the methods that have both. The methods disagree on it if two put it in opposite orders, each by more than any stated margin, and it's otherwise too close to tell if one is within that margin. Signs are counted likewise. A percentage is null where the mean size is within the margin. Agreement between methods doesn't show that they're right.", "quantities": [{"quantity": "O 1s binding energy from the Fermi level, in eV", "methods_and_checks": ["Plane-wave PAW DFT in VASP 6.6.1, as the difference of total energies with and without a core hole, corrected on a surface for the hole's periodic images. Each functional takes the same structure, which r²SCAN+rVV10 in our DFT code relaxed, mostly from a learned potential's proposal. Each element's binding energies are tied to one measured line, so the functionals' agreement on their size shows little, and it's their changes between members that test them. The runs have a frozen core, and on our test molecules r²SCAN's 2p shifts of Al, Si, P and S were on average 6 to 7% larger than all-electron PySCF's, by up to 0.6 eV, and some metals' were off by as large a share or more. A small shift whose initial- and final-state parts nearly cancel can be off by a larger one. A member with unlike atoms of an element gives the sort that its note names. Unless the quantity names an element, that atom can be of another element from one member to the next, as the one that binds comes first. Outside metals each face has its own zero, its vacuum level, so a change of binding energy between faces includes that of their potentials, and spectra wouldn't show it as it stands. Members can differ in their site and coverage, and their own records have the known errors."], "members": [{"member": "H2O2", "note": "1s of O, bonded to Ti of the surface; its sort is unchecked against measurements", "r²SCAN": 529.37, "RPBE": 529.32, "PBEsol": 529.48}, {"member": "O3", "note": "1s of O, bonded to Ti of the surface; its sort is unchecked against measurements", "r²SCAN": 528.7, "RPBE": 528.7, "PBEsol": 528.84}, {"member": "CO2", "note": "1s of O in CO2, bonded to C, and to 3 Ti of the surface; its sort is unchecked against measurements", "r²SCAN": 531.64, "RPBE": 531.46, "PBEsol": 531.68}], "agreement": {"margin": 0.1, "all methods": {"on_each_member's_sign": {"agree": 3, "disagree": 0}, "on_each_pair's_order": {"agree": 3, "disagree": 0}}, "RPBE against r²SCAN": {"on_each_member's_sign": {"agree": 3, "disagree": 0}, "on_each_pair's_order": {"agree": 3, "disagree": 0}, "mean_difference": -0.0767, "mean_absolute_difference_as_percent_of_the_mean_size": 0.0, "mean_absolute_difference_in_changes_between_members_as_percent_of_their_mean_size": 6.1}, "PBEsol against r²SCAN": {"on_each_member's_sign": {"agree": 3, "disagree": 0}, "on_each_pair's_order": {"agree": 3, "disagree": 0}, "mean_difference": 0.0967, "mean_absolute_difference_as_percent_of_the_mean_size": 0.0, "mean_absolute_difference_in_changes_between_members_as_percent_of_their_mean_size": 3.4}}}, {"quantity": "shift of the named atom's line from the free molecule's, in eV", "methods_and_checks": ["Plane-wave PAW DFT in VASP 6.6.1, as the difference of total energies with and without a core hole, corrected on a surface for the hole's periodic images. Each functional takes the same structure, which r²SCAN+rVV10 in our DFT code relaxed, mostly from a learned potential's proposal. Each element's binding energies are tied to one measured line, so the functionals' agreement on their size shows little, and it's their changes between members that test them. The runs have a frozen core, and on our test molecules r²SCAN's 2p shifts of Al, Si, P and S were on average 6 to 7% larger than all-electron PySCF's, by up to 0.6 eV, and some metals' were off by as large a share or more. A small shift whose initial- and final-state parts nearly cancel can be off by a larger one. A member with unlike atoms of an element gives the sort that its note names. Unless the quantity names an element, that atom can be of another element from one member to the next, as the one that binds comes first. Outside metals each face has its own zero, its vacuum level, so a change of binding energy between faces includes that of their potentials, and spectra wouldn't show it as it stands. Members can differ in their site and coverage, and their own records have the known errors."], "members": [{"member": "H2O2", "note": "1s of O, bonded to Ti of the surface; counted from free H2O2's O bonded to H and O; its sort is unchecked against measurements", "r²SCAN": -9.07, "RPBE": -9.13, "PBEsol": -8.95}, {"member": "O3", "note": "1s of O, bonded to Ti of the surface; counted from free O3's O bonded to O; its sort is unchecked against measurements", "r²SCAN": -10.61, "RPBE": -10.49, "PBEsol": -10.39}, {"member": "CO2", "note": "1s of O in CO2, bonded to C, and to 3 Ti of the surface; counted from free CO2's O bonded to C; its sort is unchecked against measurements", "r²SCAN": -7.36, "RPBE": -7.41, "PBEsol": -7.2}], "agreement": {"margin": 0.1, "all methods": {"on_each_member's_sign": {"agree": 3, "disagree": 0}, "on_each_pair's_order": {"agree": 3, "disagree": 0}}, "RPBE against r²SCAN": {"on_each_member's_sign": {"agree": 3, "disagree": 0}, "on_each_pair's_order": {"agree": 3, "disagree": 0}, "mean_difference": 0.00333, "mean_absolute_difference_as_percent_of_the_mean_size": 0.9, "mean_absolute_difference_in_changes_between_members_as_percent_of_their_mean_size": 5.5}, "PBEsol against r²SCAN": {"on_each_member's_sign": {"agree": 3, "disagree": 0}, "on_each_pair's_order": {"agree": 3, "disagree": 0}, "mean_difference": 0.167, "mean_absolute_difference_as_percent_of_the_mean_size": 1.8, "mean_absolute_difference_in_changes_between_members_as_percent_of_their_mean_size": 3.1}}}, {"quantity": "shift from the substrate's own line, of a surface atom that the species has changed, in eV", "methods_and_checks": ["Plane-wave PAW DFT in VASP 6.6.1, as the difference of total energies with and without a core hole, corrected on a surface for the hole's periodic images. Each functional takes the same structure, which r²SCAN+rVV10 in our DFT code relaxed, mostly from a learned potential's proposal. Each element's binding energies are tied to one measured line, so the functionals' agreement on their size shows little, and it's their changes between members that test them. The runs have a frozen core, and on our test molecules r²SCAN's 2p shifts of Al, Si, P and S were on average 6 to 7% larger than all-electron PySCF's, by up to 0.6 eV, and some metals' were off by as large a share or more. A small shift whose initial- and final-state parts nearly cancel can be off by a larger one. A member with unlike atoms of an element gives the sort that its note names. Unless the quantity names an element, that atom can be of another element from one member to the next, as the one that binds comes first. Outside metals each face has its own zero, its vacuum level, so a change of binding energy between faces includes that of their potentials, and spectra wouldn't show it as it stands. Members can differ in their site and coverage, and their own records have the known errors."], "members": [{"member": "H2O2", "note": "2p3/2 of surface Ti bonded to 3 N, and to O of the species; its sort is unchecked against measurements", "r²SCAN": 0.65, "RPBE": 0.48, "PBEsol": 0.4}, {"member": "O3", "note": "2p3/2 of surface Ti bonded to 2 N, and to 3 O of the species; its sort is unchecked against measurements", "r²SCAN": 0.62, "RPBE": 0.43, "PBEsol": 0.35}, {"member": "CO2", "note": "2p3/2 of surface Ti bonded to 5 N, and to O of the species; its sort is unchecked against measurements", "r²SCAN": 0.15, "RPBE": 0.09, "PBEsol": 0.07}], "agreement": {"margin": 0.1, "all methods": {"on_each_member's_sign": {"agree": 2, "disagree": 0, "too_close_to_tell": 1}, "on_each_pair's_order": {"agree": 2, "disagree": 0, "too_close_to_tell": 1}}, "RPBE against r²SCAN": {"on_each_member's_sign": {"agree": 2, "disagree": 0, "too_close_to_tell": 1}, "on_each_pair's_order": {"agree": 2, "disagree": 0, "too_close_to_tell": 1}, "mean_difference": -0.14, "mean_absolute_difference_as_percent_of_the_mean_size": 29.6, "mean_absolute_difference_in_changes_between_members_as_percent_of_their_mean_size": 26.0}, "PBEsol against r²SCAN": {"on_each_member's_sign": {"agree": 2, "disagree": 0, "too_close_to_tell": 1}, "on_each_pair's_order": {"agree": 2, "disagree": 0, "too_close_to_tell": 1}, "mean_difference": -0.2, "mean_absolute_difference_as_percent_of_the_mean_size": 42.3, "mean_absolute_difference_in_changes_between_members_as_percent_of_their_mean_size": 38.0}}}]}